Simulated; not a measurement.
{"step": "Hf(MeCp)* → Hf* + (MeCp)*", "abbreviations": {"MeCp": "methylcyclopentadienyl, C6H7"}, "face": "HfSi(210)", "about": "Part of a network of reactions for the thermal atomic layer deposition of HfSi on itself. The slab was cut from the crystal at rev-vdW-DF2's lattice (a = 6.878, b = 3.778, c = 5.234 Å), and is 6.0 Å thick, with its lowest 42% of atoms held and Si outermost. In rev-vdW-DF2 it had the lowest surface energy of 39 endings of 9 low-index faces that aren't polar, each in its smallest cell, at chemical potentials midway between those of the film's equilibria with its two neighbouring solids. In rev-vdW-DF2's tests of this slab with Cl, CO and an adatom, a finer k-mesh than the energies' moved an energy of adsorption by up to 0.004 eV (0.2%), a wider cell (where the site was the same) by 0.009 eV (0.5%), and more held layers by 0.07 eV (4.1%), where the percentages are of those energies' mean size.", "method": "Plane-wave PAW DFT in our DFT code. rev-vdW-DF2 made the structures and vibrations, from starts that learned potentials proposed, and r²SCAN+rVV10, optB88-vdW and RPBE are single points on those structures. optB88-vdW is close kin to rev-vdW-DF2, so their agreement shows little, and RPBE has no dispersion, so it binds large fragments too weakly. A star marks what is adsorbed. Each fragment is alone in its cell on a clean face, where a film that grows is crowded and rough. Energies are electronic, with no zero-point energy unless they say so. The slab is Hf24Si24, with its lowest 20 atoms held, in a cell of 1.07 nm² by 22.5 Å, with a dipole correction. Its k-mesh is 2×2 shifted for structures and 3×3 for energies, which are extrapolated from a Gaussian smearing of 0.2 eV. Each energy had a search for lower electronic states. rev-vdW-DF2's also tested for a magnet, and the other methods have spin only where it found one. Wavenumbers are with the slab held still, so by the reduced mass the stretch of a bond to one of its atoms is too low, by up to about half where that atom is much the lighter. Reactants and products are each at their lowest found, and apart, from runs that aren't among those timed here. Atoms count as bonded within 1.22 times the sum of their covalent radii plus 0.1 Å, and hollows of different stacking aren't told apart.", "search": "The learned potential PET-MAD began 32 scans, and refined the lowest, which it also tried at 24 other places. Another learned potential climbed from 32 copies of the lowest tops. DFT tried 1 of the lowest paths, and a lower one may exist. Moves between sites and conformers are taken to be faster than the step. One calculator jumped between all these structures, which is the likely cause of any warning on its trajectory's energy.", "known_errors": ["Against 15 barriers of small molecules on Ru, Rh, Ir and NiAl, derived from measurements (three are those of functionals that match molecular beams, one of them RPBE), the mean absolute error was 0.41 eV (46% of the mean size) in rev-vdW-DF2, 0.50 (55%) in r²SCAN+rVV10, 0.35 (39%) in optB88-vdW and 0.16 (18%) in RPBE. On average rev-vdW-DF2 put the 7 from the gas 0.56 eV (77%) too low, the 5 splittings on the surface 0.29 eV (31%) too low and the 3 recombinations 0.28 eV (22%) too high. In rev-vdW-DF2, 29 differences between them of over 0.2 eV (0.87 on average) were 58% off, and 86% had the right sign. So rev-vdW-DF2 missed our pass mark (0.2 eV and 25%, with differences under 50% off and 85% right in sign). RPBE met it. Trends between faces are barely tested. No measured case had a halogen, a precursor or a large ligand, or was on Mo or a silicide.", "In all 26 whole reactions that were checked against tabulated enthalpies (of metal halides, carbonyls and RuO₄), all four methods put the way from the gaseous precursor to the film too far uphill, by a mean 1.6 to 1.9 eV a molecule (47% to 57% of the mean size). Their spread doesn't show this error, and how it's shared among the steps is unknown.", "A random 162 steps were searched again on PET-MAD alone, about three times as hard and from another seed. In rev-vdW-DF2 its top was over 0.1 eV lower (about 14% of a typical barrier) in 24, and that much higher in 11. Only 10 of the lower ones were converged saddles that lead to the products, and those were at most 0.5 eV lower.", "As a test of the program alone, VASP made r²SCAN+rVV10 single points on the same structures for 1099 steps of smaller fragments without spin. Its barriers differed from our DFT code's by a mean 0.004 eV (0.6% of their mean size), and by at most 0.03."], "outcome": "The top is a saddle that was converged on DFT's forces, with a negative curvature along its mode. DFT relaxations from its two sides gave the structures before and after it. Those could stop at 0.05 eV/Å, so either may be a shelf and no true minimum.", "top_above_the_reactants_eV": {"rev-vdW-DF2": 2.0, "r²SCAN+rVV10": 2.29, "optB88-vdW": 1.93, "RPBE": 2.21, "range": "0.36 eV, 17% of their mean size (0.36 eV without RPBE)"}, "reaction_energy_eV": {"rev-vdW-DF2": 1.47, "r²SCAN+rVV10": 1.81, "optB88-vdW": 1.44, "RPBE": 1.75, "range": "0.37 eV, 23% of their mean size (0.37 eV without RPBE)", "signs": "agree"}, "rates": {"about": "By transition-state theory, at kT/h over the highest in free energy of the top and the two sides, with no tunnelling, diffusion or count of equivalent paths. Where two fragments meet, a constant is per site, and is to be multiplied by both coverages. The adsorbate's atoms vibrate harmonically on a rigid slab, with imaginary modes and those under 50 cm⁻¹ raised to that, which understates the entropy of what is loosely bound.", "°C": [200, 300, 400], "forward": {"rev-vdW-DF2_zero_point_change_to_the_top_eV": -0.05, "rev-vdW-DF2_prefactor_over_the_top_at_300_°C_per_s": "4.6e+12", "log10_rate_constant_per_s": {"rev-vdW-DF2": [-8.2, -4.5, -1.9], "r²SCAN+rVV10": [-11.3, -7.1, -4.1], "optB88-vdW": [-7.4, -3.9, -1.4], "RPBE": [-10.4, -6.3, -3.5], "range": [3.9, 3.2, 2.7], "range_without_RPBE": [3.9, 3.2, 2.7]}}, "backward": {"rev-vdW-DF2_zero_point_change_to_the_top_eV": -0.07, "rev-vdW-DF2_prefactor_over_the_top_at_300_°C_per_s": "1.3e+13", "log10_rate_constant_per_s": {"rev-vdW-DF2": [8.2, 9.1, 9.7], "r²SCAN+rVV10": [8.6, 9.5, 10.0], "optB88-vdW": [8.6, 9.4, 10.0], "RPBE": [8.9, 9.7, 10.2], "range": [0.7, 0.6, 0.5], "range_without_RPBE": [0.4, 0.4, 0.3]}}}, "in_rev-vdW-DF2": {"apart": {"Hf(MeCp)*": "Hf to 4 Hf and 2 Si", "Hf*": "Hf to 4 Hf and 2 Si", "(MeCp)*": "C to 1 Hf (×5)"}, "along_the_path": {"before": {"eV_against_the_top_on_the_structures_mesh": -0.57, "parting_Hf1–C7_Å": 2.42, "bonded": "Hf to 4 Hf and 2 Si; C to 1 Hf"}, "top": {"eV_against_the_top_on_the_structures_mesh": 0.0, "parting_Hf1–C7_Å": 3.35, "bonded": "Hf to 4 Hf and 2 Si; C to 1 Hf (×2)"}, "after": {"eV_against_the_top_on_the_structures_mesh": -0.52, "parting_Hf1–C7_Å": 4.09, "bonded": "Hf to 4 Hf and 2 Si; C to 1 Hf (×5)"}}, "at_the_top": {"bonds_to_the_slab_Å": {"Hf1–Si(s)": [2.48, 2.72], "Hf1–Hf(s)": [3.08, 3.09, 3.27, 3.58], "C11–Hf(s)": [2.51], "C13–Hf(s)": [2.51]}, "own_bonds_Å": {"C2–C6": 1.49, "C6–C7": 1.41, "C7–C9": 1.41, "C9–C11": 1.42, "C6–C13": 1.43, "C11–C13": 1.43}, "bader_charge_e": -0.05, "bader_charges_e": {"Hf1": 0.54, "C2": 0.02, "C6": -0.04, "C7": -0.09, "C9": -0.09, "C11": -0.21, "C13": -0.22}, "work_function_eV": {"clean": 4.4, "with_it": 3.82}, "d_band_centre_of_the_bonded_atoms_when_clean_eV": 1.41, "largest_move_of_a_slab_atom_Å": 0.46, "wavenumbers_cm-1": "68i 51 54 63 78 87 100 133 149 271 276 326 580 596 619 700 723 756 817 832 914 952 999 1000 1013 1044 1200 1220 1316 1350 1359 1385 1424 1437 1462 2912 2964 2978 2980 3107 3112 3125", "structure_Å": "Hf1 0.00 0.00 1.31; C2 -3.80 1.57 3.06; H3 -2.83 2.00 2.77; H4 -4.58 2.14 2.53; H5 -3.94 1.76 4.14; C6 -3.88 0.11 2.76; C7 -2.84 -0.84 2.87; H8 -1.82 -0.63 3.22; C9 -3.34 -2.11 2.51; H10 -2.77 -3.04 2.49; C11 -4.73 -1.98 2.25; H12 -5.43 -2.81 2.16; C13 -5.06 -0.60 2.39; H14 -6.07 -0.18 2.43; Si(s) -0.14 -0.17 -1.17; Hf(s) 2.23 1.07 -0.82; Hf(s) -1.65 -2.35 -0.83; Hf(s) 1.56 -2.07 -0.38; Hf(s) -0.68 2.46 -0.41; Si(s) -2.32 0.34 -0.07; Hf(s) -4.67 -1.01 -0.06"}}, "run_times": ["a search for a fragment's poses with the learned potential PET-MAD (62 atoms): 438 s on 16 vCPUs (AMD EPYC).", "a search for a step's saddles with the learned potential PET-MAD (62 atoms): 1,495 s on 16 vCPUs (Intel Xeon).", "rev-vdW-DF2 search for a saddle and its ends in our DFT code, with the learned potential PET-MAD choosing the steps (62 atoms): 615 s on 16 vCPUs (AMD EPYC).", "rev-vdW-DF2 relaxation of a slab in our DFT code (48 atoms): 69 s on 16 vCPUs (Intel Xeon).", "rev-vdW-DF2 single point on a slab in our DFT code, with a search for lower electronic states, 3 runs (48 to 62 atoms): 25 to 248 s each on 16 vCPUs (Intel Xeon).", "r²SCAN+rVV10 single point on a slab in our DFT code, with a search for lower electronic states, 2 runs (48 to 62 atoms): 90 to 251 s each on 16 vCPUs (AMD EPYC, Intel Xeon).", "optB88-vdW single point on a slab in our DFT code, with a search for lower electronic states, 2 runs (48 to 62 atoms): 50 to 74 s each on 16 vCPUs (AMD EPYC, Intel Xeon).", "RPBE single point on a slab in our DFT code, with a search for lower electronic states, 2 runs (48 to 62 atoms): 24 to 45 s each on 16 vCPUs (AMD EPYC).", "searches for saddles and their ends with a learned potential, and not DFT (62 atoms): 27 s on one shared H100.", "rev-vdW-DF2 force constants of an adsorbate by finite differences in our DFT code, 3 runs (62 atoms): 382 to 533 s each on 16 vCPUs (AMD EPYC)."]}